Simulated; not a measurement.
{"formula": "NaCu2RuCl8", "space_group": "P-1", "property": "orbital make-up of the electronic states", "method": {"name": "r²SCAN+U+rVV10 (U = 3 eV on Cu), with Löwdin's projections of the states", "program": "our DFT code", "known_error": "In our tests on eleven compounds of Cr to Ni, VASP's U, which acts on other orbitals than our DFT code's, gave the d states 1 to 9 points more of the valence edge, in one made the lowest empty state another band's, and moved the d states' centre up by up to 0.4 eV and the anion's p down by up to 0.6 in the five where those were compared, while another choice of orbitals often changes a share by 10 to 60% of itself."}, "notes": ["Our DFT code projects the states on free atoms' orbitals, made orthogonal by Löwdin's method, and our own script averages over energy, so counts and shares are approximate.", "A shell's centre is the mean energy of the middle 80% of its filled states, over all its element's atoms, and its marks are the means around their 10% and 90% points. Its count includes its share of the bonds, so a formally empty shell has one too.", "Energies are from the valence-band top, and states are counted down to −12 eV, or −17 for Cl 3p. A shell may have gaps between its marks, so its centre is a mean and needn't be a level. Weight in a distant band can pull a mark far out, and the centre too.", "The U lowers the filled states of the shell that it acts on and raises the empty ones, so these figures depend on its size.", "The shares of the highest filled and the lowest empty state are means over any states that are degenerate with them. Those within 0.3 eV can differ, since a flatter band nearby can outweigh that state.", "The rest of the states lies in shells that aren't named, such as most elements' outer s, or in no orbital, as between the atoms. Most metals' empty p shells aren't projected on, so their neighbours' counts and shares take in part of that weight.", "The remaining notes are on the crystal's structure and ground state.", "r²SCAN+U+rVV10 can choose the wrong magnetic order, or give one to a crystal that really has none.", "Where Cu is beyond divalent, the gap and the moments can be false: r²SCAN with a U gave both to LaCuO₃, whose films are paramagnetic metals (Wang et al., arXiv:2504.07369, 2025)."], "caution": "The crystal's structure or ground state is in some doubt; see the notes after the results.", "values": {"filled_shells": {"Cu 3d": {"electrons_per_atom": 9.6, "centre_eV": -2.72, "lower_mark_eV": -4.5, "upper_mark_eV": -1.1}, "Ru 4d": {"electrons_per_atom": 6.3, "centre_eV": -3.57, "lower_mark_eV": -5.5, "upper_mark_eV": -0.7}, "Cl 3p": {"electrons_per_atom": 5.4, "centre_eV": -3.14, "lower_mark_eV": -5.2, "upper_mark_eV": -1.2}}, "shares_within_0.3_eV_of_the_valence_band_top_percent": {"Cu 3d": 45, "Cl 3p": 35, "Ru 4d": 17, "the rest": 3}, "shares_within_0.3_eV_of_the_conduction_band_bottom_percent": {"Ru 4d": 43, "Cl 3p": 33, "Cu 3d": 22, "the rest": 3}, "shares_of_the_highest_filled_state_percent": {"Ru 4d": 38, "Cl 3p": 32, "Cu 3d": 27, "the rest": 3}, "shares_of_the_lowest_empty_state_percent": {"Ru 4d": 62, "Cl 3p": 29, "Cu 3d": 6, "the rest": 3}}, "structure": {"cell": {"a": 5.952, "b": 6.264, "c": 7.81, "alpha": 70.08, "beta": 88.99, "gamma": 76.58}, "sites": [["Na", "1a", 0, 0, 0], ["Cu", "2i", 0.4694, 0.335, 0.1867], ["Ru", "1b", 0, 0, 0.5], ["Cl", "2i", 0.086, 0.261, 0.2196], ["Cl", "2i", 0.115, 0.2146, 0.6524], ["Cl", "2i", 0.3773, 0.7675, 0.5284], ["Cl", "2i", 0.4504, 0.7288, 0.0755]], "relaxed_in": "r²SCAN+U+rVV10 (U = 3 eV on Cu)", "starting_structure": "a calculated one from the Alexandria database"}, "ground_state": {"method": "r²SCAN+U+rVV10", "program": "our DFT code", "energy_above_hull_meV_per_atom": 43, "magnetic_order": "antiferromagnetic"}, "notes_on_the_results": {"notes": ["The remaining notes are on the crystal's structure and ground state.", "The electrons with a U may settle in several states, and this is the lowest that a search found in this cell.", "The crystal has moments on Ru, which has no U, and in our tests on such compounds so narrow a gap in r²SCAN+U+rVV10 was typically a seventh of HSE06's.", "The ground state leaves out spin–orbit coupling, which is strong on Ru, and can change or remove the moments, and with them the order and any gap."]}, "run_times": {"this_property": ["Our DFT code, r²SCAN+U+rVV10 single point with density of states (24 atoms, 60 k-points, 350-point k-mesh for the density of states, spin-polarised): 7.2 min on 16 vCPUs (Intel Xeon)."]}}